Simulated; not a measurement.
{"series": "Al(C2H5)2(hfac)* → Al(C2H5)(hfac)* + C2H5* (hfac is hexafluoroacetylacetonate, C5HO2F6), on the clean faces of conductors", "what_changes": "the face", "about": "These values are gathered from the members' own records, and the series may have further members that aren't given here. A pair of members is compared in the methods that have both. The methods disagree on it if two put it in opposite orders, each by more than any stated margin, and it's otherwise too close to tell if one is within that margin. Signs are counted likewise. A percentage is null where the mean size is within the margin. Agreement between methods doesn't show that they're right.", "quantities": [{"quantity": "the reaction's energy, in eV", "methods_and_checks": ["Plane-wave PAW DFT. rev-vdW-DF2 made the structures and vibrations, from starts that learned potentials proposed, and r²SCAN+rVV10, optB88-vdW and RPBE are single points on those structures. optB88-vdW is close kin to rev-vdW-DF2, so their agreement shows little, and RPBE has no dispersion, so it binds large fragments too weakly. A star marks what is adsorbed. Each fragment is alone in its cell on a clean face, where a film that grows is crowded and rough. Energies are electronic, with no zero-point energy unless they say so. Against 9 binding energies of H, O and small molecules on Ru, Rh and Ir, derived from measurements, the mean absolute error was 0.33 eV (29% of the mean size) in rev-vdW-DF2, 0.49 (43%) in r²SCAN+rVV10, 0.33 (29%) in optB88-vdW and 0.29 (25%) in RPBE. In rev-vdW-DF2, all of them were too strong. RPBE's error is mostly that of NH₃ and two alkanes, which it binds too weakly or not at all. In rev-vdW-DF2, 7 differences between them of over 0.2 eV (0.61 on average) were 25% off, and 100% had the right sign. So rev-vdW-DF2 missed our pass mark (0.2 eV and 25%, with differences under 50% off and 85% right in sign). Trends between faces are barely tested. No measured case had a halogen, a precursor or a large ligand, or was on Mo or a compound. In all 26 whole reactions that were checked against tabulated enthalpies (of metal halides, carbonyls and RuO₄), all four methods put the way from the gaseous precursor to the film too far uphill, by a mean 1.6 to 1.9 eV a molecule (47% to 57% of the mean size). Their spread doesn't show this error, and how it's shared among the steps is unknown."], "members": [{"member": "η₂-CuAl(001)", "rev-vdW-DF2": -0.71, "r²SCAN+rVV10": -0.69, "optB88-vdW": -0.7, "RPBE": -0.82}, {"member": "θ-CuAl₂(001)", "rev-vdW-DF2": -0.33, "r²SCAN+rVV10": -0.37, "optB88-vdW": -0.3, "RPBE": -0.56}, {"member": "θ-CuAl₂(101)", "rev-vdW-DF2": -0.43, "r²SCAN+rVV10": -0.52, "optB88-vdW": -0.4, "RPBE": -0.64}], "agreement": {"margin": 0.05, "all methods but RPBE": {"on_each_member's_sign": {"agree": 3, "disagree": 0}, "on_each_pair's_order": {"agree": 3, "disagree": 0}}, "all methods": {"on_each_member's_sign": {"agree": 3, "disagree": 0}, "on_each_pair's_order": {"agree": 3, "disagree": 0}}, "r²SCAN+rVV10 against rev-vdW-DF2": {"on_each_member's_sign": {"agree": 3, "disagree": 0}, "on_each_pair's_order": {"agree": 3, "disagree": 0}, "mean_difference": -0.0367, "mean_absolute_difference_as_percent_of_the_mean_size": 10.2, "mean_absolute_difference_in_changes_between_members_as_percent_of_their_mean_size": 28.9}, "optB88-vdW against rev-vdW-DF2": {"on_each_member's_sign": {"agree": 3, "disagree": 0}, "on_each_pair's_order": {"agree": 3, "disagree": 0}, "mean_difference": 0.0233, "mean_absolute_difference_as_percent_of_the_mean_size": 4.8, "mean_absolute_difference_in_changes_between_members_as_percent_of_their_mean_size": 5.3}, "RPBE against rev-vdW-DF2": {"on_each_member's_sign": {"agree": 3, "disagree": 0}, "on_each_pair's_order": {"agree": 3, "disagree": 0}, "mean_difference": -0.183, "mean_absolute_difference_as_percent_of_the_mean_size": 37.4, "mean_absolute_difference_in_changes_between_members_as_percent_of_their_mean_size": 31.6}}}, {"quantity": "the barrier, as the rise from the reactants to the highest of them, the top and the products, in eV", "methods_and_checks": ["Plane-wave PAW DFT. rev-vdW-DF2 made the structures and vibrations, from starts that learned potentials proposed, and r²SCAN+rVV10, optB88-vdW and RPBE are single points on those structures. optB88-vdW is close kin to rev-vdW-DF2, so their agreement shows little, and RPBE has no dispersion, so it binds large fragments too weakly. A star marks what is adsorbed. Each fragment is alone in its cell on a clean face, where a film that grows is crowded and rough. Energies are electronic, with no zero-point energy unless they say so. Against 15 barriers of small molecules on Ru, Rh, Ir and NiAl, derived from measurements (three are those of functionals that match molecular beams, one of them RPBE), the mean absolute error was 0.41 eV (46% of the mean size) in rev-vdW-DF2, 0.50 (55%) in r²SCAN+rVV10, 0.35 (39%) in optB88-vdW and 0.16 (18%) in RPBE. On average rev-vdW-DF2 put the 7 from the gas 0.56 eV (77%) too low, the 5 splittings on the surface 0.29 eV (31%) too low and the 3 recombinations 0.28 eV (22%) too high. In rev-vdW-DF2, 29 differences between them of over 0.2 eV (0.87 on average) were 58% off, and 86% had the right sign. So rev-vdW-DF2 missed our pass mark (0.2 eV and 25%, with differences under 50% off and 85% right in sign). RPBE met it. Trends between faces are barely tested. No measured case had a halogen, a precursor or a large ligand, or was on Mo or a silicide. In all 26 whole reactions that were checked against tabulated enthalpies (of metal halides, carbonyls and RuO₄), all four methods put the way from the gaseous precursor to the film too far uphill, by a mean 1.6 to 1.9 eV a molecule (47% to 57% of the mean size). Their spread doesn't show this error, and how it's shared among the steps is unknown."], "members": [{"member": "η₂-CuAl(001)", "rev-vdW-DF2": 0.53, "r²SCAN+rVV10": 0.44, "optB88-vdW": 0.6, "RPBE": 0.73}, {"member": "θ-CuAl₂(001)", "rev-vdW-DF2": 0.47, "r²SCAN+rVV10": 0.48, "optB88-vdW": 0.52, "RPBE": 0.56}, {"member": "θ-CuAl₂(101)", "note": "Further bonds part past its top. ", "r²SCAN+rVV10": 0.35, "RPBE": 0.23}]}]}